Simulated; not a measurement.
{"formula": "Pd2Pt3Ge2", "space_group": "C2/m", "property": "electric field gradients and quadrupole couplings", "method": {"name": "r²SCAN", "program": "our DFT code", "known_error": "These runs use's own PAW data, which differ from the ground state's."}, "notes": ["The gradients are for atoms at rest. Vzz is the tensor's principal value of largest size. A coupling is the size of eQVzz/h, for the isotope's tabulated quadrupole moment Q (Stone, IAEA, INDC(NDS)-0833, 2021). A site's number counts its element's sites in the structure's order.", "Spin–orbit coupling is left out, which can move the gradients at and beside Pt. In our tests it moved some heavy elements' by next to nothing, and Bi's in Bi₂Se₃ by over half."], "caution": "Some of these results are doubtful; see the notes after them.", "structure": {"cell": {"a": 8.905, "b": 3.766, "c": 6.889, "beta": 109.56}, "sites": [["Pd", "4i", 0.3589, 0, 0.207], ["Pt", "2a", 0, 0, 0], ["Pt", "4i", 0.1211, 0, 0.432], ["Ge", "4i", 0.3302, 0, 0.7832]], "relaxed_in": "r²SCAN", "starting_structure": "a calculated one from the Alexandria database"}, "values": {"sites": {"Pd": {"Vzz_1e21_V_per_m2": -2.69, "asymmetry": 0.21, "isotope": "105Pd", "quadrupole_coupling_size_MHz": 42.9, "highest_NQR_line_MHz": 12.8}, "Pt1": {"Vzz_1e21_V_per_m2": -15.3, "asymmetry": 0.34, "Vzz_axis": "at 71° to its shortest bond (to Ge)"}, "Pt2": {"Vzz_1e21_V_per_m2": 11.0, "asymmetry": 0.59, "Vzz_axis": "along b"}, "Ge": {"Vzz_1e21_V_per_m2": 5.63, "asymmetry": 0.46, "isotope": "73Ge", "quadrupole_coupling_size_MHz": 26.7, "highest_NQR_line_MHz": 4.37}}}, "ground_state": {"method": "r²SCAN", "program": "our DFT code", "energy_above_hull_meV_per_atom": 91, "magnetic_order": "none"}, "notes_on_the_results": {"notes": ["By Löwdin's projections in our DFT code, Pt1's d orbitals hold 9.09 electrons, and dxy + dx²−y² − (dxz + dyz)/2 − dz² is −0.08, with z along the axis of Vzz; Pt2's d orbitals hold 9.04 electrons, and dxy + dx²−y² − (dxz + dyz)/2 − dz² is −0.01, with z along the axis of Vzz. These counts move charge from anions to cations, so they compare only between sites with like neighbours, and to about 0.03 electron. A positive imbalance makes Vzz more positive, but uneven p orbitals, which aren't counted, often outweigh it.", "The gradient at Pd, Pt1 and Pt2 is what is left of large parts that cancel. In our repeats of gradients over 0.3 × 10²¹ V/m² that passed our other checks, our DFT code's and VASP's sizes differed by over a quarter at 3 of 36 sites of Pd.", "At Pd and Ge, a coarser mesh of k-points may change the gradient by up to a quarter, or by 0.04 × 10²¹ V/m² where it is small.", "We haven't compared a gradient at Pt1 and Pt2 with measurement, so the known error doesn't cover it."]}, "run_times": {"this_property": ["Our DFT code, r²SCAN single point with electric field gradients (7 atoms, 3,750 k-points): 46 s on 16 vCPUs (Intel Xeon).", "Our DFT code, r²SCAN single point with electric field gradients on a coarser k-mesh as a check (7 atoms, 1,728 k-points): 2.5 min on 4 vCPUs (Intel Xeon).", "Our DFT code, r²SCAN single point (7 atoms, 945 k-points): 20 s on 16 vCPUs (Intel Xeon).", "Together these used 27 vCPU-minutes."]}}